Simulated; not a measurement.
{"property": "adsorption energy", "adsorbate": "Zr(NMe2)4", "adsorbate_name": "tetrakis(dimethylamido)zirconium", "adsorbate_formula": "C8H24N4Zr", "surface": "bare α-Al₂O₃(0001)", "series": ["Adsorption of compounds of Zr on bare α-Al₂O₃(0001), changing the ligands", "Adsorption of Zr(NMe2)4 on bare oxides, changing the oxide", "Adsorption of Zr(NMe2)4 on α-Al₂O₃(0001), changing how the surface is ended"], "definition": "The energy of the slab with one adsorbate, less those of the relaxed clean slab and the free adsorbate, so that a negative one means binding. It has no zero-point, thermal or spin–orbit term.", "method": "Plane-wave PAW DFT, with a dipole correction and Gaussian smearing of 0.01 eV, extrapolated to none. r²SCAN+rVV10 relaxed the slabs at a cutoff of 570 eV with the Γ point. rev-vdW-DF2, RPBE-D3, HSE06-D3 and ωB97M-V are self-consistent single points on those structures, at 510 eV (570 for ωB97M-V). D3 is the dftd3 library's, with zero damping for RPBE and Becke–Johnson damping for HSE06. The free adsorbate is in a box, at Γ, relaxed from a conformer that the learned potential OrbMol chose. The DFT code's cutoffs are the middle of a smooth edge, and its single points have its search for lower electronic states. The slab's runs have no spin, and that with the adsorbate was tested for a magnetic state.", "slab": "The slab was cut from the bulk crystal, with 4 Al–O₃–Al layers, of which the lowest is held. Its back is bare and relaxed. Its cell has 56 Al and 84 O, and one adsorbate on one side, which is 0.73 per nm².", "search": "The learned potential PET-MAD with D3 and another learned potential proposed poses from 240 starts and 48 further moves. DFT took a few steps in 6 trials, and went on to relax 1. The search was for the whole molecule, and didn't look for its reactions, whose products may lie much lower. Starts were put in contact, so a barrier may lie between the gas and a structure here.", "known_errors": "Against 25 measured energies of small molecules on bare MgO, TiO₂ and ZnO, r²SCAN+rVV10 passed our check. It missed them by 0.12 eV on average (20% of their mean), always binding too strongly, and changes between like cases by 0.08 eV (23%). The other methods' errors in the energies were 9% in rev-vdW-DF2, 17% in RPBE-D3, 24% in HSE06-D3 and 19% in ωB97M-V. None of those adsorbates had Zr, so this case counts as unchecked. In 76 adsorptions of molecules on silicon and, less often, its oxide and nitride, mostly weak ones, the mean differences from our values corrected to CCSD(T) were 8% (0.05 eV) for r²SCAN+rVV10, 10% for rev-vdW-DF2, 12% for ωB97M-V, 15% for RPBE-D3 and 17% for HSE06-D3. In 70 random cases, two searches that were at least as thorough as this one differed by over 0.05 eV in five (by up to 1.2 eV, or about 50%), and in a sixth only one of them found a minimum with the molecule whole. So a lower structure is missed in a few per cent or more. In 25 cases, 1.3 to 2 times the area moved the energy by 0.02 eV on average (1%), and 0.19 at most. In 27 cases on nine crystalline faces, a slab half as thick again moved it by 0.01 eV on average (1%) and 0.08 at most, but on rutile TiO₂(110) the thickness moved it by up to 0.3 eV (12%).", "adsorption_energy_eV": {"r²SCAN+rVV10": -6.4, "rev-vdW-DF2": -5.75, "RPBE-D3": -5.7, "HSE06-D3": -6.64, "ωB97M-V": -6.64}, "agreement": "The 5 functionals agree on the sign. They span 0.94 eV, or 15% of r²SCAN+rVV10's value.", "log10_of_the_desorption_rate_per_s": {"about": "Only an estimate, which takes the binding energy for the barrier. Its prefactor of 1e16 per second is assumed, and could be off by two or three powers of ten. Each 0.1 eV of error in the energy is about another, and r²SCAN+rVV10 mostly binds too strongly, so the true rate is probably higher, and may lie outside the range. A reaction may come first.", "150 °C": {"r²SCAN+rVV10": -60, "range_over_the_functionals": [-63, -52]}, "300 °C": {"r²SCAN+rVV10": -40, "range_over_the_functionals": [-42, -34]}}, "in_r²SCAN+rVV10": {"geometry": {"about": "A bond here is a distance within 0.4 Å of the sum of two covalent radii, or 0.3 Å with H.", "binding": "Its Zr is bonded to 3 O of the surface; 3 of its N are each bonded to 1 Al of the surface.", "bonds_to_the_surface": {"adsorbate Zr (which had bonds to 4 N) to surface O (which had bonds to 3 Al)": {"ang": [2.37, 2.38, 2.4], "bond_index_ICOBI": [0.34, 0.3, 0.28]}, "adsorbate N (which had bonds to 2 C and 1 Zr) to surface Al (which had bonds to 3 O)": {"ang": [1.89, 1.89, 1.9], "bond_index_ICOBI": [0.5, 0.5, 0.5]}}, "height_of_its_lowest_Zr_over_the_outermost_Al_and_O_ang": 1.92, "its_most_changed_bonds_free_and_adsorbed_ang": {"Zr–N": [[2.059, 2.354], [2.058, 2.335], [2.058, 2.33], [2.058, 2.111]], "C–N": [[1.448, 1.489], [1.448, 1.485], [1.443, 1.48], [1.443, 1.479]], "C–H": [[1.097, 1.081], [1.101, 1.089], [1.101, 1.09], [1.1, 1.09]]}, "largest_move_in_the_slab_but_for_H_ang": {"Al": 0.33}, "shortest_distance_to_its_periodic_images_ang": 4.99}, "parts_of_the_energy_eV": {"straining_the_slab": 1.48, "straining_the_adsorbate": 3.72, "between_its_periodic_images_without_the_slab": -0.01, "joining_the_two_in_those_shapes": -11.59}, "rVV10's_term_within_the_whole_eV": -1.07, "bader_charges_e": {"net_on_the_adsorbate's_atoms": -0.15, "at_its_closest_bonds_before_and_after": {"adsorbate N (which had bonds to 2 C and 1 Zr)": [-1.26, -1.4], "surface Al (which had bonds to 3 O)": [2.55, 2.56], "adsorbate Zr (which had bonds to 4 N)": [2.36, 2.5], "surface O (which had bonds to 3 Al)": [-1.71, -1.66]}}, "dipole_of_the_free_adsorbate_debye": 0.03, "shift_of_the_vacuum_level_on_adsorption_eV": -0.69, "structure": {"about": "In Å, from the slab's nearest atom, with z along the outward normal.", "cell_ang": [[12.576, 0.0, 0.0], [-6.288, 10.891, 0.0], [0.0, 0.0, 31.0]], "adsorbate": ["Zr 1.81 -2.09 1.51", "C 4.76 -2.75 2.36", "N 4.05 -1.55 1.84", "C 4.41 -0.28 2.50", "H 5.80 -2.48 2.60", "H 4.30 -3.19 3.24", "H 4.81 -3.51 1.58", "H 3.76 -0.02 3.34", "H 4.36 0.53 1.77", "H 5.44 -0.32 2.87", "C -1.15 -0.47 2.41", "N 0.21 -0.39 1.83", "C 0.95 0.71 2.47", "H -1.76 0.38 2.07", "H -1.65 -1.38 2.07", "H -1.13 -0.45 3.50", "H 1.92 0.85 1.98", "H 1.13 0.50 3.53", "H 0.41 1.66 2.37", "C 2.08 -5.11 2.58", "N 1.11 -4.29 1.85", "C -0.25 -4.56 2.39", "H 3.07 -5.03 2.12", "H 1.80 -6.17 2.55", "H 2.15 -4.80 3.63", "H -0.98 -3.89 1.93", "H -0.56 -5.58 2.13", "H -0.28 -4.46 3.47", "C 2.86 -1.87 4.71", "N 1.92 -2.04 3.62", "C 0.64 -2.24 4.26", "H 3.88 -1.71 4.39", "H 2.58 -1.01 5.34", "H 2.86 -2.75 5.37", "H -0.17 -2.38 3.55", "H 0.65 -3.12 4.92", "H 0.37 -1.38 4.89"], "nearest_atoms_of_the_slab": ["Al 0.00 0.00 0.00", "Al 4.51 -1.53 0.01", "Al 0.93 -4.69 0.01", "O 5.10 -4.56 -0.45", "O 4.23 0.07 -0.54", "O 3.15 -2.62 -0.37", "O 0.67 -2.97 -0.38", "O 1.61 -0.64 -0.39", "O -1.99 -3.68 -0.45", "O -0.36 -5.71 -0.49", "O -1.25 -1.05 -0.53", "O 2.32 2.01 -0.45", "O 2.46 -5.25 -0.52", "O 6.04 -2.14 -0.48", "O -2.90 0.96 -0.45", "O -0.25 1.62 -0.48", "O 5.19 2.52 -0.47", "Al 3.58 -4.14 -1.34", "Al 1.81 -2.07 -1.72", "O 6.79 0.48 -0.45", "O -3.86 -1.45 -0.47", "O 1.53 -7.67 -0.45", "Al 2.71 0.50 -1.34", "Al 5.40 -6.23 -0.44", "Al 3.60 3.11 -0.43", "Al 6.28 -3.61 -1.59", "Al -0.87 -2.58 -1.34", "O -2.95 -6.11 -0.45"]}}, "orbital_levels_from_the_vacuum_eV": {"about": "A thin slab's edges differ from a thick crystal's, and may be those of either face. An empty level within 1.2 eV of the vacuum is left out.", "r²SCAN+rVV10": {"clean_slab_over_the_whole_zone": {"highest_filled": -6.63, "lowest_empty": -1.29}, "free_adsorbate": {"highest_filled": -4.71}, "with_the_adsorbate_on_the_mesh": {"highest_filled": -4.83, "lowest_empty": -1.81, "shares_of_those_on_the_adsorbate": [0.97, 0.94]}}, "HSE06": {"clean_slab_over_the_whole_zone": {"highest_filled": -7.37}, "free_adsorbate": {"highest_filled": -5.35}, "with_the_adsorbate_on_the_mesh": {"highest_filled": -5.42, "lowest_empty": -1.39, "shares_of_those_on_the_adsorbate": [0.98, 0.93]}}}, "runs_below": "They are those on the slab with its adsorbate, and any that ran out of memory. The references' had like inputs, and are left out with their warnings. The first steps were stopped after six on purpose, which the DFT code can call a failure.", "run_times": ["run in the DFT code that needed more memory: 66 s on 8 vCPUs (AMD EPYC).", "relaxations with a learned potential, and not DFT (177 atoms): 77 s on one shared H100.", "search for poses with the learned potential PET-MAD-S 1.6.0 and D3 (177 atoms): 3,210 s on 16 vCPUs (AMD EPYC).", "r²SCAN+rVV10 first steps from several poses in the DFT code, 2 runs (177 atoms): 246 to 539 s each on 8 vCPUs (AMD EPYC).", "r²SCAN+rVV10 relaxation (177 atoms): 74 s on 8 vCPUs (AMD EPYC).", "r²SCAN+rVV10 single point (177 atoms): 399 s on 8 vCPUs (AMD EPYC).", "rev-vdW-DF2 and RPBE single points (177 atoms): 89 s on 8 vCPUs (AMD EPYC).", "HSE06 single point (177 atoms): 16 s on one H200.", "ωB97M-V single point (177 atoms): 22 s on one H200."]}